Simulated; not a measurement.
{"formula": "Li2SnBr4", "space_group": "C2/m", "property": "relaxed structure and formation energy", "method": {"name": "r²SCAN+rVV10", "program": "dft"}, "notes": ["A learned potential took the relaxation's first steps, and DFT finished it. No distortion of lower symmetry was looked for, except any that an order of spins or orbitals brings, so the crystal may be unstable against one.", "The values with spin–orbit coupling rest on a further run, with no atom moved. All the others leave it out.", "The hull is built from a list of measured and predicted phases of these elements, in the same method. Most of those were relaxed by a learned potential and then loosely by DFT, which in a few left the potential's cell as it was.", "A label such as Br1 counts that element's sites, in the structure's order.", "The formation energy is relative to bcc Li, grey Sn and solid Br₂.", "The gap of a halide in r²SCAN+rVV10 is typically 25 to 35% too narrow, by our tests."], "caution": "Some of these results are doubtful; see the notes after them.", "structure": {"cell": {"a": 14.26, "b": 4.298, "c": 6.664, "beta": 109.95}, "sites": [["Li", "4i", 0.2923, 0, 0.3449], ["Sn", "2a", 0, 0, 0], ["Br", "4i", 0.1322, 0, 0.4555], ["Br", "4i", 0.362, 0, 0.0356]], "relaxed_in": "r²SCAN+rVV10", "before_relaxation": {"source": "a calculated one from the Alexandria database", "space_group": "C2/m", "cell": {"a": 14.105, "b": 4.414, "c": 7.189, "beta": 103.96}, "sites": [["Li", "4i", 0.3224, 0, 0.4125], ["Sn", "2a", 0, 0, 0], ["Br", "4i", 0.1361, 0, 0.4006], ["Br", "4i", 0.3782, 0, 0.1046]]}}, "values": {"formation_energy_eV_per_atom": -1.302, "energy_above_hull_meV_per_atom": 47, "cohesive_energy_eV_per_atom": 3.11, "band_gap_eV": 2.58, "gap_is_direct": false, "least_direct_gap_eV": 2.69, "density_g_per_cm3": 3.91, "volume_Å3_per_atom": 27.43, "magnetic_order": "none", "formation_energy_with_spin_orbit_eV_per_atom": -1.295, "band_gap_with_spin_orbit_eV": 2.52, "least_direct_gap_with_spin_orbit_eV": 2.62, "dimensions_of_bonding": 3, "is_polar": false, "nearest_neighbours_Å": {"Li–Br": 2.56, "Sn–Br": 2.98}, "neighbours": {"Li": "4 Br (2 at 2.56, 1 at 2.57 and 1 at 2.63 Å) [LiBr₄, with angles of 96, 102, 114 and 146°]", "Sn": "6 Br at 2.98 Å [SnBr₆ octahedron, angles 83 to 97°]", "Br1": "3 Li (2 at 2.56 and 1 at 2.63 Å) and 1 Sn at 2.98 Å", "Br2": "1 Li at 2.57 Å and 2 Sn at 2.98 Å"}, "shortest_distances_of_other_pairs_Å": {"Li–Li": 3.47}, "lowest_mixture_of_other_formulas": [{"formula": "LiBr", "space_group": "Fm-3m", "share_of_atoms": 0.571, "formation_energy_eV_per_atom": -1.736, "structure_is_from": "the Materials Project"}, {"formula": "SnBr2", "space_group": "Pnma", "share_of_atoms": 0.429, "formation_energy_eV_per_atom": -0.832, "structure_is_from": "the Materials Project"}], "energy_above_that_mixture_meV_per_atom": 47}, "notes_on_the_results": {"notes": ["The crystal's relaxation moved far from the starting structure.", "Through its 4 Br, Li shares edges with 2 Li, and corners with 2 Li (Li–Br–Li 114°) and 5 Sn. Through its 6 Br, Sn shares edges with 2 Sn, and corners with 10 Li.", "Another structure of this formula, one from Alexandria in space group C2/m too, lies 2 meV per atom above the crystal, which counts as a tie, and its volume is about 5% larger.", "No moments survive from a start with parallel spins.", "The band gap is indirect, from a point near k = (0.09, 0.3, 0.12) to the zone-boundary point k = (1, 0, 0). The least direct gap lies at the zone-boundary point k = (1, 0, 0). Here k is in the reciprocal axes of the conventional cell."], "on_the_method": {"known_error": "On compounds with a large volume per atom in our tests, it missed measured formation enthalpies by 0.06 eV per atom and volumes by 1.7% on average. Its competing phases and elements may have used any of our builds. Put on one zero, their energies agreed within 0.13 meV per atom in nine of ten, but about one magnetic run in fifty ended in another state."}}, "run_times": {"relaxation_and_ground_state": ["The learned potential PET-MAD, first guess at the structure, which DFT may not use (7 atoms): 10 s on 4 vCPUs (Intel Xeon).", "r²SCAN+rVV10 single point, 3 runs (7 atoms): from 7 s (60 k-points, spin-polarised) to 12 s (225 k-points) on 4 vCPUs (Intel Xeon), summing to 26 s.", "r²SCAN+rVV10 relaxation, 2 runs (7 atoms, 60 k-points): 6 s (2 steps) and 17 s (11 steps) on 4 vCPUs (Intel Xeon).", "r²SCAN+rVV10 single point with band energies (7 atoms, 60 k-points, bands at 108 k-points): 5 s on 16 vCPUs (Intel Xeon).", "r²SCAN+rVV10 single point with band energies, 2 runs (7 atoms, 60 k-points): 6 s (bands at 15 k-points) and 12 s (bands at 20 k-points) on 4 vCPUs (Intel Xeon).", "r²SCAN+rVV10+SOC single point with band energies (7 atoms, 36 k-points, bands at 12 k-points): 7 s on 16 vCPUs (Intel Xeon).", "Together these used 8.3 vCPU-minutes."]}}